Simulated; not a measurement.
{"formula": "Y2Pd2In", "space_group": "P4/mbm", "property": "relaxed structure and formation energy", "method": {"name": "r²SCAN", "program": "dft", "known_error": "On alloys and other crystals with few anions or none in our tests, it missed measured formation enthalpies by 0.05 eV per atom and volumes by 1.5% on average."}, "notes": ["A learned potential took the relaxation's first steps, and DFT finished it. No distortion of lower symmetry was looked for, except any that an order of spins or orbitals brings, so the crystal may be unstable against one.", "The hull is built from a list of measured and predicted phases of these elements, in the same method. Most of those were relaxed by a learned potential and then loosely by DFT, which in a few left the potential's cell as it was.", "In our tests the cohesive energies of 22 transition metals missed by 0.4 eV per atom on average, and a compound carries its elements' errors in proportion.", "The states at the Fermi level are averaged over about 0.1 eV."], "caution": "Some of these results are doubtful; see the notes after them.", "values": {"formation_energy_eV_per_atom": -0.922, "energy_above_hull_meV_per_atom": 0, "cohesive_energy_eV_per_atom": 4.69, "band_gap_eV": 0.0, "states_at_fermi_level_per_eV_per_atom": 0.51, "unenhanced_sommerfeld_coefficient_mJ_per_K2_per_mol_of_atoms": 1.21, "density_g_per_cm3": 7.63, "volume_Å3_per_atom": 21.99, "magnetic_order": "none", "dimensions_of_bonding": 3, "is_polar": false, "nearest_neighbours_Å": {"Pd–Pd": 2.78, "Y–Pd": 2.84, "Pd–In": 3.04}, "neighbours": {"Y": "6 Pd (2 at 2.84 and 4 at 3.00 Å) and 4 In at 3.40 Å", "Pd": "1 Pd at 2.78 Å, 6 Y (2 at 2.84 and 4 at 3.00 Å) and 2 In at 3.04 Å", "In": "4 Pd at 3.04 Å, 8 Y at 3.40 Å and 2 In at 3.70 Å"}, "shortest_distances_of_other_pairs_Å": {"Y–Y": 3.7}, "lowest_mixture_of_other_formulas": [{"formula": "YPdIn", "space_group": "P-62m", "share_of_atoms": 0.6, "formation_energy_eV_per_atom": -0.903, "structure_is_from": "the Materials Project"}, {"formula": "YPd", "space_group": "Cmcm", "share_of_atoms": 0.4, "formation_energy_eV_per_atom": -0.921, "structure_is_from": "the Materials Project"}], "energy_above_that_mixture_meV_per_atom": -12}, "structure": {"cell": {"a": 7.709, "c": 3.7}, "sites": [["Y", "4g", 0.1745, 0.6745, 0], ["Pd", "4h", 0.3725, 0.8725, 0.5], ["In", "2b", 0, 0, 0.5]], "relaxed_in": "r²SCAN", "before_relaxation": {"source": "a calculated one from the Materials Project", "space_group": "P4/mbm", "cell": {"a": 7.755, "c": 3.663}, "sites": [["Y", "4g", 0.1736, 0.6736, 0], ["Pd", "4h", 0.3725, 0.8725, 0.5], ["In", "2b", 0, 0, 0.5]]}}, "notes_on_the_results": {"notes": ["The formation energy is relative to hcp Y (ferromagnetic in r²SCAN, unlike the real metal; the moments lower it by about 40 meV per atom), fcc Pd (ferromagnetic in r²SCAN, unlike the real metal; the moments lower it by about 10 meV per atom) and tetragonal In.", "Learned potentials relaxed some other structures of this formula and put them higher, and DFT didn't calculate them, so one may still be lower. The nearest is in space group Cmmm, and is estimated to lie about 30 meV per atom higher.", "The relaxed crystal is itself among the listed phases, one from the Materials Project, and the Materials Project or the COD lists a sample in its space group.", "No lower state came from starting with parallel or opposed spins."]}, "run_times": {"relaxation_and_ground_state": ["r²SCAN single point, 10 runs: from 8 s (10 atoms, 160 k-points, light settings) to 3.5 min (20 atoms, 96 k-points, spin-polarised, light settings) on 4 vCPUs, summing to 9.6 min.", "r²SCAN single point, 2 runs (20 atoms, 96 k-points, spin-polarised, light settings): 17 to 19 s each on 16 vCPUs (AMD EPYC).", "r²SCAN relaxation (10 atoms, 160 k-points, 4 steps): 65 s on 4 vCPUs (Intel Xeon).", "r²SCAN single point with band energies (10 atoms, 275 k-points, bands at 106 k-points): 12 s on 16 vCPUs (Intel Xeon).", "Together these used 55 vCPU-minutes."]}}